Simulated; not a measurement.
{"formula": "La2CoGe2", "space_group": "C2/m", "property": "magnetic ground state among collinear orders", "method": {"name": "r²SCAN", "program": "dft", "known_error": "On metals of V to Ni other than oxides and halides in our tests, it told rightly whether a magnet has a net moment or is an antiferromagnet in 82 of 96, made strong magnets' net moments 14% too large on average, and gave moments to 13 of 22 that have no magnetic order. Its competing phases and elements may have used any of our builds. Put on one zero, their energies agreed within 0.13 meV per atom in nine of ten, but about one magnetic run in fifty ended in another state."}, "notes": ["The moments are spins alone, and a site's is that within a sphere whose radius is about 0.4 of its atom's shortest bond.", "A label such as La1 counts that element's sites, in the structure's order.", "r²SCAN puts the magnetic metals Cr, Fe and Co too low in energy beside many of their compounds, so one that has been made can seem unstable, most of all where that element is among its competing phases.", "Plain r²SCAN's moments in the antiferromagnetic metals that we tested were about right where the measured ones are large, but 1 to 2 μB too high where those are about 2 μB or less. Plain r²SCAN also gives moments, small or large, to many metals that have no magnetic order."], "caution": "Some of these results are doubtful; see the notes after them.", "values": {"magnetic_order": "antiferromagnetic", "kind_of_order_is_decided_in_this_method": true, "net_moment_μB_per_formula_unit": 0.0, "site_moments_μB": {"La1": [0.05, -0.05], "La2": [0.03, -0.03], "Co": [1.52, -1.52]}, "list_of_orders": [{"order": "the ground state's order (spins opposed in half of the Co–Co pairs at 3.64 Å, none at 6.03 Å and all at 6.70 Å)", "energy_meV_per_magnetic_atom": -96}, {"order": "spins opposed in half of the Co–Co pairs at 3.64 Å, none at 6.03 Å and none at 6.70 Å", "energy_meV_per_magnetic_atom": -85}, {"order": "spins opposed in half of the Co–Co pairs at 3.64 Å, all at 6.03 Å and none at 6.70 Å", "energy_meV_per_magnetic_atom": -79}, {"order": "spins opposed in all of the Co–Co pairs at 3.64 Å, none at 6.03 Å and all at 6.70 Å", "energy_meV_per_magnetic_atom": -13.9}, {"order": "parallel spins", "energy_meV_per_magnetic_atom": 0}]}, "structure": {"cell": {"a": 11.622, "b": 4.267, "c": 10.623, "beta": 117.25}, "sites": [["La", "4i", 0.0065, 0, 0.3397], ["La", "4i", 0.1898, 0, 0.1097], ["Co", "4i", 0.2917, 0, 0.6538], ["Ge", "4i", 0.3177, 0, 0.4323], ["Ge", "4i", 0.4937, 0, 0.1216]], "relaxed_in": "r²SCAN", "starting_structure": "a calculated one from the Alexandria database"}, "ground_state": {"method": "r²SCAN", "program": "dft", "energy_above_hull_meV_per_atom": 80}, "notes_on_the_results": {"notes": ["By their coarse meshes of k-points, the list's energies can be several meV off.", "Another structure of this formula, one built by analogy in space group C2/m too, with much the same sites, lies 10 meV per atom below the crystal.", "Spins are opposed in half of the Co–Co pairs at 3.64 Å and in all at 4.27 Å. The spins form (110) layers 1.6 to 2.3 Å apart, two up and two down.", "This is the lowest state found from 22 collinear starts. The list's distances and energies, per Co, are from rougher runs with fewer k-points, on one structure close to the final one. With the two compared states relaxed and with the full k-points, this state lies 68 meV per Co below parallel spins. The list leaves out further states, from −13.1 up.", "In its magnetic order, a distortion strains the crystal by up to 0.3% and shifts atoms by up to 0.07 Å, which is averaged out in the structure that is given."]}}